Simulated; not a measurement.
{"formula": "LiScP2O7", "space_group": "P2_1", "property": "large polarons", "method": {"name": "r²SCAN, by Fröhlich's model and Feynman's solution of it, from the band masses, the Born charges and the vibrations at Γ", "program": "dft", "known_error": "In our tests on six simple semiconductors and halides, the electrons' coupling lay within 20% of the value that follows from measurements in five (listed by Devreese, arXiv:cond-mat/0004497) and was half of it in CuCl (whose measured phonon we took from memory), and holes, edges of d or f bands and compounds of Pb, Bi or Po weren't tested."}, "notes": ["Masses are in electron masses, at the polar phonons' energy from each band edge, and α is the Fröhlich coupling. The model leaves out short-range forces, which can trap a carrier whatever its α.", "Here k is in the reciprocal vectors of the cell that is given.", "The remaining notes are on the crystal's structure and ground state.", "The gap in r²SCAN is typically 20 to 30% too narrow, by our tests."], "caution": "Some of these results are doubtful; see the notes after them.", "structure": {"cell": {"a": 4.942, "b": 8.392, "c": 7.066, "beta": 109.56}, "sites": [["Li", "2a", 0.1831, 0, 0.1604], ["Sc", "2a", 0.2142, 0.3543, 0.2321], ["P", "2a", 0.2086, 0.0684, 0.5782], ["P", "2a", 0.4044, 0.676, 0.0325], ["O", "2a", 0.0523, 0.5301, 0.3657], ["O", "2a", 0.1377, 0.1522, 0.3765], ["O", "2a", 0.2025, 0.8185, 0.992], ["O", "2a", 0.2419, 0.5192, 0.0145], ["O", "2a", 0.3988, 0.1974, 0.7364], ["O", "2a", 0.3914, 0.9221, 0.5838], ["O", "2a", 0.3966, 0.1762, 0.0912]], "relaxed_in": "r²SCAN", "starting_structure": "a measured one from the Crystallography Open Database"}, "values": {"electron_frohlich_coupling": 6.58, "electron_polaron_binding_meV": null, "electron_polaron_mass_m_e": null, "hole_frohlich_coupling": 9.22, "hole_polaron_binding_meV": null, "hole_polaron_mass_m_e": null, "mean_longitudinal_polar_phonon_meV": 82}, "ground_state": {"method": "r²SCAN", "program": "dft", "energy_above_hull_meV_per_atom": 0, "magnetic_order": "none"}, "notes_on_the_results": {"notes": ["ε∞ is 2.67 and ε₀ is 6.89, and 1/ε∞ − 1/ε₀, as a mean over directions, is 0.230. The longitudinal polar modes that screen most lie between 46 and 153 meV. One mean stands for them only roughly.", "Electrons, at the zone-boundary point k = (0.5, 0, 0): the conductivity mass is 4.6, and α uses ⟨√m⟩² = 4.6. Summed over the polar modes, α is 6.58, and with a mean phonon of 82 meV the length √(ħ/2mω) is 3.2 Å. The polaron is bound by 615 meV, and its mass is 50. The polaron's binding and mass count as no value, since so strongly coupled a carrier may well trap itself and hop, which a large polaron's model doesn't describe.", "Holes, at a point near k = (0.05, 0, 0.34): the conductivity mass is 7.3, and α uses ⟨√m⟩² = 9.0. Summed over the polar modes, α is 9.22, and with a mean phonon of 82 meV the length √(ħ/2mω) is 2.3 Å. The polaron is bound by 975 meV, and its mass is 1800. With the band's anisotropy, the coupling is taken to add to the polaron's mass as α = 11.71 would in a round band. By direction and band, the masses run from about 3.2 to 18 or more, so one mass stands for them only roughly. The polaron's binding and mass count as no value, since so strongly coupled a carrier may well trap itself and hop, which a large polaron's model doesn't describe."]}, "run_times": {"this_property": ["r²SCAN DFPT Γ-point phonons, permittivity and Born charges with their ground state (22 atoms, 40 k-points, further k-points of its own for the field's response): 60 s on 16 vCPUs (AMD EPYC).", "r²SCAN single point with band energies, 2 runs (22 atoms, 40 k-points): 19 s (bands at 105 k-points) and 22 s (bands at 197 k-points) on 16 vCPUs (AMD EPYC).", "r²SCAN single point with band energies (22 atoms, 40 k-points, bands at 1 k-point): 15 s on 4 vCPUs (AMD EPYC).", "Together these used 28 vCPU-minutes."]}}